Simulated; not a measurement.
{"formula": "PaCu5", "space_group": "F-43m", "property": "effective masses", "method": {"name": "r²SCAN without spin–orbit coupling or phonons, as the bare bands' conductivity masses, averaged over each edge's carriers at 300 K", "program": "The DFT code and BoltzTraP2 26.3.1", "known_error": "We have no test on f bands, whose masses depend strongly on the functional."}, "notes": ["The distance to the next band is the least at one k-point, among the states within 0.1 eV of the edge.", "In reality an actinide's 5f bands are much changed by spin–orbit coupling and by correlation, which are left out, so the figures for any edge that is made of them are only a rough guide.", "The remaining notes are on the crystal's structure and ground state.", "Few compounds of Pa have been made, so a missing competing phase is likelier than usual.", "In an intermetallic compound, boride, carbide or silicide of a transition metal, the gap in r²SCAN can be too wide as well as too narrow."], "structure": {"cell": {"a": 6.983}, "sites": [["Pa", "4a", 0, 0, 0], ["Cu", "4c", 0.25, 0.25, 0.25], ["Cu", "16e", 0.6233, 0.6233, 0.6233]], "relaxed_in": "r²SCAN", "starting_structure": "a calculated one from the Alexandria database"}, "values": {"electron_mass_mₑ": 2.2, "electron_density_of_states_mass_mₑ": 2.8, "effective_density_of_conduction_states_at_300_K_per_cm3": 1.2e+20, "conduction_bottom_at": "Γ", "distance_to_the_next_conduction_band_eV": 0.0, "hole_mass_mₑ": 1.0, "hole_density_of_states_mass_mₑ": 3.8, "effective_density_of_valence_states_at_300_K_per_cm3": 1.9e+20, "valence_top_at": "W", "distance_to_the_next_valence_band_eV": 0.59}, "ground_state": {"method": "r²SCAN", "program": "dft", "energy_above_hull_meV_per_atom": 0, "magnetic_order": "none"}, "notes_on_the_results": {"notes": ["Two bands meet at the conduction bottom, to within 5 meV."]}, "run_times": {"this_property": ["r²SCAN single point with band energies, 6 runs (6 atoms, 7×7×7 k-mesh): from 10 s (bands at 35 k-points) to 45 s (bands at 320 k-points) on 4 vCPUs (Intel Xeon), summing to 2.5 min.", "BoltzTraP2, band interpolation and Boltzmann transport (6 atoms, 10 bands, 481 irreducible k-points): 48 s on 4 vCPUs (AMD EPYC).", "Together these used 13 vCPU-minutes."]}}